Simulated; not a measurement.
{"material": "amorphous Al₀.₈La₀.₂O₁.₅ on monolayer WSe₂", "family": "amorphous insulators on monolayer channels", "design": {"channel": "WSe2", "host": "Al", "guest": "La", "share": 0.2, "nitrogen": 0}, "what": "one cell of amorphous Al₀.₈La₀.₂O₁.₅", "formula": "Al37La9O69", "method": "Quenched from the melt with the learned potential PET-MAD, which also gave the vibrations, and relaxed with its cell in r²SCAN (our DFT code). The gap with vibrations is from one snapshot, so its difference from the gap at rest is noisy. A gap is at Γ. It passes over one filled level for every 20 anions, and up to as many empty ones that are spread over fewer than ten atoms. Our DFT code is version 0.2.0, and VASP is version 6.6.1, in our patched build r10. PET-MAD gives forces in two ways, as the gradient of its energy and by a quicker direct prediction, which needn't agree with it. This cell was quenched with the gradient, and the glasses in the method's own check against measurements with the direct forces. The optical permittivity is from r²SCAN in VASP.", "check_against_measurements": {"summary": "This method failed its check, against 20 barriers for holes by photoemission on MoS₂ and WS₂ of one or more layers. A change of insulator was 1.31 eV off (root mean square), where 0.5 was allowed and predicting no change gives 1.28. The values were 1.0 eV off, and the worst, one each of TiO₂ and ZnO, 2.5 eV. Three changes of channel on silica were 0.95 eV off, against 0.57. Six conduction edges by internal photoemission were from 0.4 eV too low to 1.4 eV too high. These figures are from before hydrogen was tethered to the anions in the melt. The channel's gap, which the barrier for electrons subtracts, is unchecked, as are the density, the permittivity and the bonds.", "properties": {}}, "caveats": ["By our own rule, a cell is partly crystallised if its cations' strongest Bragg peak is over half a perfect crystal's. Glassy ones have 0.15 to 0.4 of it, and some lie between.", "The hybrid's gaps of these glasses can miss those of real films by about 2 eV either way. Silica's is 9.9 eV against a measured 8.9 (Afanas'ev and Stesmans, 2000)."], "quench_ps": 14.4, "partly_crystallised": false, "density_g_cm3": 3.751, "optical_permittivity_zz": 2.993, "gap_ev": {"r2scan": 4.399, "hse06": 5.451, "dielectric_dependent_pbe0": 6.992, "dielectric_dependent_pbe0_with_vibrations": 6.865}, "cations": {"Al": {"anions_around": 4.189, "median_bond_angstrom": 1.78}, "La": {"anions_around": 7.333, "median_bond_angstrom": 2.524}}, "largest_force_left_ev_angstrom": 0.028, "structure_from_learned_potential": {"lattice_angstrom": [[11.425, 0.0, 0.0], [0.0, 11.425, 0.0], [0.0, 0.0, 11.425]], "sites_fractional": [["O", 0.6211, 0.4316, 0.6474], ["Al", 0.4818, 0.9051, 0.7025], ["Al", 0.0856, 0.3329, 0.5589], ["O", 0.076, 0.2917, 0.1725], ["O", 0.0272, 0.2851, 0.8793], ["O", 0.644, 0.3469, 0.1866], ["O", 0.3258, 0.6463, 0.9697], ["Al", 0.0934, 0.788, 0.0351], ["O", 0.2159, 0.2773, 0.4975], ["O", 0.9688, 0.8817, 0.3131], ["O", 0.6934, 0.5907, 0.8222], ["O", 0.3472, 0.598, 0.4787], ["O", 0.4143, 0.4161, 0.3116], ["O", 0.095, 0.7086, 0.9], ["O", 0.8627, 0.3238, 0.0834], ["Al", 0.3323, 0.5436, 0.3346], ["La", 0.7378, 0.9666, 0.2687], ["O", 0.3965, 0.0168, 0.7696], ["O", 0.1782, 0.0641, 0.8814], ["La", 0.2422, 0.2579, 0.2819], ["Al", 0.6879, 0.6677, 0.1594], ["Al", 0.0649, 0.5212, 0.3503], ["Al", 0.2953, 0.8196, 0.2365], ["La", 0.4715, 0.8842, 0.4186], ["Al", 0.809, 0.506, 0.353], ["O", 0.5967, 0.969, 0.607], ["Al", 0.6724, 0.027, 0.977], ["Al", 0.6964, 0.8456, 0.597], ["Al", 0.7119, 0.709, 0.4137], ["O", 0.9333, 0.0714, 0.1921], ["O", 0.2871, 0.6441, 0.7499], ["O", 0.5968, 0.0541, 0.3867], ["O", 0.7017, 0.598, 0.2975], ["O", 0.6086, 0.0953, 0.8504], ["O", 0.4491, 0.4859, 0.8265], ["Al", 0.249, 0.005, 0.0071], ["O", 0.3976, 0.8255, 0.6035], ["O", 0.7142, 0.2077, 0.5686], ["O", 0.2789, 0.8309, 0.3879], ["Al", 0.3111, 0.2031, 0.5991], ["O", 0.999, 0.1995, 0.5506], ["Al", 0.9364, 0.5579, 0.5725], ["O", 0.1991, 0.8604, 0.7501], ["O", 0.4351, 0.2565, 0.9193], ["Al", 0.4847, 0.392, 0.9425], ["O", 0.7946, 0.8388, 0.4751], ["O", 0.612, 0.0435, 0.115], ["O", 0.6159, 0.7256, 0.5365], ["Al", 0.4932, 0.3517, 0.1993], ["Al", 0.6935, 0.7641, 0.8347], ["Al", 0.7272, 0.3942, 0.0707], ["Al", 0.2394, 0.0092, 0.7508], ["O", 0.7792, 0.816, 0.7166], ["O", 0.7753, 0.3744, 0.42], ["O", 0.8314, 0.6073, 0.4685], ["Al", 0.0705, 0.9995, 0.2372], ["O", 0.9788, 0.8954, 0.0053], ["Al", 0.8402, 0.8315, 0.0191], ["Al", 0.855, 0.1332, 0.5727], ["O", 0.2079, 0.4353, 0.908], ["O", 0.5587, 0.6766, 0.0847], ["La", 0.4792, 0.6116, 0.6472], ["La", 0.2068, 0.7406, 0.5521], ["O", 0.0738, 0.6699, 0.3793], ["O", 0.0118, 0.6715, 0.6375], ["Al", 0.736, 0.3665, 0.5685], ["Al", 0.8074, 0.5812, 0.9274], ["O", 0.2729, 0.252, 0.7365], ["O", 0.347, 0.6649, 0.221], ["O", 0.8461, 0.0759, 0.7122], ["O", 0.1193, 0.0827, 0.3609], ["O", 0.8557, 0.0568, 0.4399], ["Al", 0.454, 0.118, 0.8761], ["O", 0.4271, 0.2066, 0.1945], ["Al", 0.7578, 0.1524, 0.8111], ["O", 0.3992, 0.0429, 0.0033], ["Al", 0.1005, 0.0744, 0.5129], ["O", 0.6411, 0.3915, 0.938], ["O", 0.6291, 0.8047, 0.3177], ["La", 0.9988, 0.129, 0.0017], ["O", 0.0332, 0.4593, 0.4873], ["O", 0.8027, 0.1038, 0.9517], ["O", 0.7084, 0.882, 0.9478], ["La", 0.0369, 0.4596, 0.0569], ["O", 0.9144, 0.4864, 0.886], ["Al", 0.1651, 0.3238, 0.8123], ["O", 0.1457, 0.8487, 0.1945], ["O", 0.2228, 0.068, 0.6068], ["Al", 0.9321, 0.3754, 0.7804], ["O", 0.7657, 0.5495, 0.0719], ["Al", 0.4224, 0.6154, 0.0874], ["O", 0.9377, 0.4791, 0.2716], ["O", 0.79, 0.7863, 0.1531], ["O", 0.8438, 0.7249, 0.9102], ["O", 0.2358, 0.8529, 0.9907], ["O", 0.4517, 0.1715, 0.556], ["Al", 0.0379, 0.7535, 0.2602], ["Al", 0.9232, 0.9176, 0.4544], ["Al", 0.5886, 0.1164, 0.5263], ["Al", 0.2407, 0.7514, 0.8635], ["O", 0.0733, 0.3855, 0.7002], ["Al", 0.677, 0.4344, 0.7908], ["O", 0.0331, 0.9383, 0.5559], ["O", 0.7835, 0.3047, 0.7877], ["La", 0.897, 0.2561, 0.2706], ["O", 0.1959, 0.4746, 0.2929], ["O", 0.4434, 0.4534, 0.0804], ["O", 0.3959, 0.9377, 0.2165], ["La", 0.9813, 0.8223, 0.7636], ["Al", 0.3093, 0.5379, 0.861], ["O", 0.0287, 0.6757, 0.1277], ["O", 0.5524, 0.7918, 0.777], ["Al", 0.4606, 0.0615, 0.1464], ["O", 0.8595, 0.4408, 0.6444], ["O", 0.1668, 0.0625, 0.1243]]}, "structure_after_r2scan": {"lattice_angstrom": [[11.308, 0.077, 0.062], [0.077, 11.207, -0.072], [0.062, -0.072, 11.712]], "sites_fractional": [["O", 0.6142, 0.4401, 0.6498], ["Al", 0.4802, 0.9073, 0.6983], ["Al", 0.0847, 0.3357, 0.5607], ["O", 0.0809, 0.2957, 0.1703], ["O", 0.0229, 0.2793, 0.8662], ["O", 0.6556, 0.3429, 0.1923], ["O", 0.3323, 0.6378, 0.9722], ["Al", 0.0923, 0.7856, 0.0317], ["O", 0.2133, 0.2712, 0.4972], ["O", 0.9656, 0.8839, 0.3082], ["O", 0.6826, 0.5901, 0.8323], ["O", 0.3453, 0.6037, 0.476], ["O", 0.4241, 0.4169, 0.3186], ["O", 0.0951, 0.7025, 0.9002], ["O", 0.8697, 0.3185, 0.0811], ["Al", 0.3346, 0.5441, 0.3364], ["La", 0.7393, 0.9722, 0.2668], ["O", 0.394, 0.0177, 0.7699], ["O", 0.1818, 0.0662, 0.8835], ["La", 0.2441, 0.2556, 0.279], ["Al", 0.6902, 0.6666, 0.1613], ["Al", 0.0658, 0.5207, 0.3514], ["Al", 0.2967, 0.8214, 0.2395], ["La", 0.4719, 0.8913, 0.4197], ["Al", 0.8072, 0.5053, 0.3588], ["O", 0.5971, 0.9712, 0.6077], ["Al", 0.6726, 0.0305, 0.9725], ["Al", 0.6993, 0.846, 0.5981], ["Al", 0.7143, 0.7145, 0.4129], ["O", 0.9351, 0.0748, 0.1917], ["O", 0.2986, 0.6372, 0.7559], ["O", 0.5995, 0.0582, 0.3899], ["O", 0.7051, 0.6009, 0.2979], ["O", 0.6058, 0.0993, 0.8507], ["O", 0.4677, 0.4689, 0.8365], ["Al", 0.2501, 0.0032, 0.0056], ["O", 0.3938, 0.8302, 0.6007], ["O", 0.712, 0.2104, 0.5716], ["O", 0.2768, 0.8405, 0.3862], ["Al", 0.3097, 0.2028, 0.5993], ["O", 0.9986, 0.2014, 0.5526], ["Al", 0.9356, 0.5604, 0.5713], ["O", 0.1959, 0.8575, 0.7519], ["O", 0.4178, 0.2501, 0.9321], ["Al", 0.484, 0.3783, 0.9609], ["O", 0.797, 0.8431, 0.4778], ["O", 0.6178, 0.0466, 0.1111], ["O", 0.6151, 0.7292, 0.5326], ["Al", 0.5025, 0.3487, 0.2088], ["Al", 0.6873, 0.7614, 0.833], ["Al", 0.7315, 0.3883, 0.0719], ["Al", 0.2365, 0.0091, 0.7521], ["O", 0.7762, 0.8061, 0.7159], ["O", 0.7725, 0.3756, 0.4285], ["O", 0.8314, 0.6107, 0.4692], ["Al", 0.073, 0.0017, 0.2349], ["O", 0.9758, 0.8946, 0.004], ["Al", 0.8354, 0.8306, 0.0152], ["Al", 0.8547, 0.1349, 0.5709], ["O", 0.2105, 0.4329, 0.906], ["O", 0.5586, 0.6768, 0.0929], ["La", 0.4755, 0.6144, 0.6353], ["La", 0.2014, 0.7521, 0.547], ["O", 0.0746, 0.6732, 0.3744], ["O", 0.0126, 0.6755, 0.6339], ["Al", 0.734, 0.3718, 0.5765], ["Al", 0.8015, 0.5764, 0.9276], ["O", 0.2764, 0.2609, 0.7315], ["O", 0.3458, 0.6636, 0.2234], ["O", 0.843, 0.0706, 0.7044], ["O", 0.1208, 0.0848, 0.3583], ["O", 0.8584, 0.0639, 0.4362], ["Al", 0.4497, 0.1141, 0.8787], ["O", 0.4333, 0.2044, 0.1949], ["Al", 0.7571, 0.1526, 0.8053], ["O", 0.4037, 0.0321, 0.0026], ["Al", 0.105, 0.0792, 0.5091], ["O", 0.6406, 0.3795, 0.948], ["O", 0.6327, 0.8111, 0.3199], ["La", 0.9988, 0.136, 0.0039], ["O", 0.0351, 0.4619, 0.4864], ["O", 0.8054, 0.1021, 0.9409], ["O", 0.7027, 0.8808, 0.9437], ["La", 0.0387, 0.4625, 0.0531], ["O", 0.9144, 0.4842, 0.8868], ["Al", 0.1615, 0.3264, 0.8069], ["O", 0.1476, 0.8498, 0.1931], ["O", 0.2202, 0.0672, 0.6111], ["Al", 0.9245, 0.3773, 0.7762], ["O", 0.767, 0.5464, 0.0715], ["Al", 0.4231, 0.6133, 0.0922], ["O", 0.9373, 0.4783, 0.2766], ["O", 0.789, 0.7881, 0.1481], ["O", 0.8419, 0.7213, 0.9086], ["O", 0.234, 0.8492, 0.9873], ["O", 0.4497, 0.1682, 0.5542], ["Al", 0.0387, 0.7536, 0.256], ["Al", 0.9253, 0.9207, 0.449], ["Al", 0.5907, 0.1186, 0.5279], ["Al", 0.241, 0.7464, 0.8626], ["O", 0.0718, 0.3924, 0.6985], ["Al", 0.6377, 0.4384, 0.8004], ["O", 0.0391, 0.9379, 0.5445], ["O", 0.7727, 0.308, 0.7815], ["La", 0.8955, 0.259, 0.2709], ["O", 0.1999, 0.4717, 0.2977], ["O", 0.4465, 0.4487, 0.0921], ["O", 0.4001, 0.9368, 0.2161], ["La", 0.9775, 0.8191, 0.767], ["Al", 0.3219, 0.5293, 0.8629], ["O", 0.0327, 0.6732, 0.1261], ["O", 0.5479, 0.7913, 0.7709], ["Al", 0.4638, 0.0571, 0.1417], ["O", 0.8599, 0.4446, 0.6427], ["O", 0.1703, 0.0631, 0.1234]]}, "run_times": ["r²SCAN and HSE06 on the channel in our DFT code, 2 runs (3 to 12 atoms): 24 to 45 s each on 16 vCPUs (AMD EPYC, Intel Xeon).", "melt and quench of the film with PET-MAD, 16 runs (147 atoms): 1,744 to 4,597 s each on 4 vCPUs (AMD EPYC).", "relaxation of the sheet on the film with PET-MAD and D3, 16 runs (183 atoms): 332 to 1,284 s each on 4 vCPUs (AMD EPYC, Intel Xeon).", "r²SCAN+rVV10 relaxation of the stack in our DFT code, 16 runs (183 atoms): 75 to 188 s each on 16 vCPUs (AMD EPYC, Intel Xeon).", "melt, quench and vibrations of the glass with PET-MAD, on its energy's gradient, 6 runs (115 atoms): 4,424 to 4,764 s each on 4 vCPUs (AMD EPYC).", "r²SCAN relaxation of the glass in our DFT code, 6 runs (115 atoms): 152 to 346 s each on 16 vCPUs (Intel Xeon).", "levels of the glass in our DFT code, once with HSE06 and twice with dielectric-dependent PBE0, 6 runs (115 atoms): 181 to 581 s each on 16 vCPUs (AMD EPYC, Intel Xeon)."]}